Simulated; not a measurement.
{"formula": "Rh3BSb", "space_group": "P-1", "property": "Mössbauer parameters", "of": {"nucleus": "121Sb"}, "method": {"name": "r²SCAN", "program": "dft", "known_error": "In our tests its isomer shifts missed 16 measured ones by 0.5 mm/s on average, and its quadrupole couplings missed 83 measured ones of various elements, three of them Sb's, by 10% in the median."}, "notes": ["The parameters are for atoms at rest. Velocities are for the γ ray of 37.13 keV. The coupling is eQVzz, for the ground level's tabulated quadrupole moment Q of −543 mb (Stone, IAEA, INDC(NDS)-0833, 2021).", "The isomer shift is against InSb, from the density at the nucleus by a straight line that is fitted to the measured shifts of 16 sites. In our tests that line put InSb itself at +0.47 mm/s, and not at zero. How well it ranks similar crystals hasn't been tested.", "Spin–orbit coupling is left out, which can move the gradients at and beside Sb. In our tests it moved some heavy elements' by next to nothing, and Bi's in Bi₂Se₃ by over half."], "structure": {"cell": {"a": 3.916, "b": 4.027, "c": 9.15, "alpha": 102.32, "beta": 95.94, "gamma": 90.45}, "sites": [["Rh", "2i", 0.1592, 0.4504, 0.1403], ["Rh", "2i", 0.2224, 0.0789, 0.3883], ["Rh", "2i", 0.3388, 0.0429, 0.8555], ["B", "2i", 0.1515, 0.8883, 0.0523], ["Sb", "2i", 0.2839, 0.4509, 0.6535]], "relaxed_in": "r²SCAN", "starting_structure": "a calculated one from the Alexandria database"}, "values": {"sites": {"Sb": {"isomer_shift_mm_per_s": 1.9, "quadrupole_coupling_mm_per_s": 5.96, "Vzz_1e21_V_per_m2": -13.6, "asymmetry": 0.2, "Vzz_axis": "towards a neighbouring Rh"}}}, "ground_state": {"method": "r²SCAN", "program": "dft", "energy_above_hull_meV_per_atom": 4, "magnetic_order": "none"}, "notes_on_the_results": {"notes": ["By Löwdin's projections, Sb's valence shell holds 1.53 s and 3.16 p electrons, of which the p orbital along the axis of Vzz holds 1.10 electrons, and the two across it 1.03 each on average. These counts move charge from anions to cations, so they compare only between sites with like neighbours, and to about 0.03 electron. In our tests an imbalance of under 0.2 electron followed the gradient poorly. In a few test crystals an s electron was worth about −19 mm/s of shift, and a p electron +1."]}, "run_times": {"this_property": ["r²SCAN single point with electric field gradients, 2 runs (10 atoms): 42 s (1,344 k-points) and 77 s (2,992 k-points) on 16 vCPUs (AMD EPYC).", "r²SCAN single point (10 atoms, 660 k-points): 32 s on 16 vCPUs (AMD EPYC).", "Together these used 40 vCPU-minutes."]}}